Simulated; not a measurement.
{"material": "amorphous In₃₉Zn₃₂Sn₂₉ oxide", "nominal_atomic_percent": {"In": 15.69, "O": 59.76, "Sn": 11.67, "Zn": 12.88}, "how_its_cells_were_made": "The learned potential PET-MAD-S 1.6 cooled 6 melts of about 102 atoms (starting temperature 3100 to 4000 K) at 69 to 230 K/ps, with its pressure corrected to DFT's, to 45% of their starting temperature, and then to 300 K in a few ps. VASP, in r²SCAN+rVV10 without spin, then relaxed each glass's atoms and volume at 0 K. Springs kept the hot anions from pairing. So fast a quench leaves more disorder than a real glass has, and the composition may really crystallise or unmix.", "cell": "Number 6 of 6. One cell's values scatter about the glass's.", "atoms_in_the_cell": {"In": 16, "O": 61, "Sn": 12, "Zn": 13}, "structure": {"method": "A learned potential's quench, last relaxed in r²SCAN+rVV10 by our DFT code.", "cubic_cell_side_angstrom": 10.795, "positions_angstrom": {"In": [[9.84, 6.15, 7.41], [0.68, 7.82, 9.82], [5.68, 7.88, 2.59], [4.59, 3.92, 7.19], [5.56, 4.83, 1.19], [1.52, 2.28, 5.34], [6.57, 8.71, 7.45], [6.13, 10.02, 0.13], [6.69, 0.11, 3.31], [8.13, 7.21, 10.63], [3.63, 9.88, 8.6], [8.42, 5.47, 2.76], [10.79, 7.53, 2.03], [1.12, 10.42, 3.29], [6.63, 1.17, 6.54], [10.38, 2.86, 8.55]], "O": [[8.02, 10.15, 4.82], [0.54, 7.05, 6.27], [6.34, 5.29, 7.43], [0.01, 1.14, 4.27], [5.05, 9.55, 3.76], [6.89, 6.48, 1.55], [9.52, 6.22, 1.1], [8.24, 7.39, 6.46], [0.23, 0.73, 1.58], [3.61, 5.55, 8.17], [8.69, 3.37, 10.19], [3.04, 3.57, 5.86], [3.35, 2.96, 8.73], [10.36, 9.52, 5.66], [6.18, 2.67, 7.86], [7.49, 8.88, 9.37], [3.02, 0.99, 4.43], [0.83, 4.62, 8.05], [7.22, 3.75, 2.14], [4.76, 8.49, 0.74], [0.13, 1.66, 6.87], [2.21, 3.3, 3.33], [10.13, 9.26, 3.01], [2.1, 9.01, 4.71], [4.9, 8.19, 8.63], [8.36, 1.2, 2.31], [10.02, 3.9, 2.22], [7.2, 7.32, 4.02], [2.17, 10.35, 10.06], [10.44, 0.97, 9.55], [7.83, 0.52, 10.52], [9.86, 6.76, 3.87], [4.32, 6.12, 2.67], [8.28, 10.79, 7.48], [9.69, 8.99, 0.13], [5.29, 10.34, 6.71], [1.66, 8.13, 0.91], [7.23, 9.38, 1.87], [0.27, 4.12, 5.23], [5.01, 0.25, 9.54], [2.94, 6.14, 5.34], [1.49, 6.17, 2.82], [2.83, 10.69, 2.17], [0.86, 3.18, 10.29], [5.84, 1.53, 4.61], [3.04, 2.11, 0.62], [5.37, 7.59, 6.06], [6.72, 5.76, 9.93], [1.26, 5.8, 10.61], [2.57, 10.4, 6.83], [8.94, 4.2, 7.61], [5.35, 4.62, 5.09], [6.01, 3.21, 10.5], [10.61, 9.15, 8.37], [7.9, 4.73, 4.68], [2.27, 8.06, 8.2], [5.62, 1.05, 1.62], [8.32, 2.06, 5.57], [9.72, 6.65, 9.33], [4.71, 3.44, 2.75], [3.88, 5.35, 0.02]], "Sn": [[9.54, 0.54, 5.84], [1.09, 8.96, 6.82], [9.14, 10.22, 9.3], [3.63, 4.69, 4.03], [2.36, 4.53, 9.5], [7.45, 2.22, 0.78], [8.91, 8.35, 4.63], [6.67, 6.11, 5.61], [3.86, 10.13, 5.21], [3.73, 1.7, 2.47], [7.25, 4.13, 8.88], [1.3, 1.21, 10.77]], "Zn": [[0.64, 4.51, 3.33], [9.24, 3.73, 5.64], [3.77, 7.11, 7.06], [1.52, 7.13, 4.49], [3.11, 9.44, 0.77], [2.74, 6.4, 1.28], [10.42, 4.61, 0.35], [4.91, 6.53, 9.55], [6.48, 3.26, 3.99], [9.11, 10.25, 1.56], [4.49, 2.03, 9.99], [10.06, 2.07, 2.68], [1.67, 5.07, 6.4]]}}, "density": {"method": "The volume that VASP's r²SCAN+rVV10 gave after the learned potential's quench.", "known_error": "It was 4% from the measured density (root mean square) in 45 oxide glasses and dense films.", "g_per_cm3": 6.72}, "thermal_conductivity": {"method": "Calculated by the harmonic theory of Allen and Feldman, in r²SCAN+rVV10 without spin, by our plane-wave PAW DFT code. That relaxed the cell's atoms again at its volume, to 0.003 eV/Å, and found its force constants by perturbation theory, at 500 eV and Γ. They were interpolated to 4×4×4 wavevectors, with the long-ranged forces of the Born charges. A mode's diffusivity sums its couplings to the others by the heat flux, and we gave that sum's delta function a Gaussian's standard deviation of 0.99 meV, which is four spacings of the lower half of the modes. The modes have Bose–Einstein statistics, and the structure is frozen at every temperature. Anharmonicity, the long free paths of sound waves, any electrons' heat and a film's interfaces are left out.", "known_error": "It usually reads low, and it failed its check on films. For about 55 bulk oxide glasses at room temperature, it gave a median 0.8 of the measured value, and 0.65 to 1.1 for eight in ten. About a quarter of those were measured as diffusivities, which we multiplied by our own heat capacities. For 19 oxide and nitride films the median was 0.8 too, but that range was 0.5 to 1.6, and it predicted the changes between one laboratory's films no better than assuming none. In–Zn and In–Ga–Zn oxides read 0.45 to 0.75, and no oxide of Hf or Zr could be checked. Other temperatures are nearly unchecked, and the cold values can be much lower still, as Si₃N₄'s was at 100 K.", "at_300_k_w_per_m_k": 0.886, "along_x_y_and_z_at_300_k_w_per_m_k": [0.905, 0.85, 0.905], "by_temperature_w_per_m_k": {"100 K": 0.477, "150 K": 0.64, "200 K": 0.754, "250 K": 0.833, "300 K": 0.886, "400 K": 0.951, "500 K": 0.986, "600 K": 1.01}}, "dielectric_response": {"method": "Perturbation theory in r²SCAN+rVV10 by our DFT code, on a shifted 2×2×2 mesh, with the ions' part from the harmonic modes at Γ. One soft mode can dominate that part in a cell.", "known_error": "These weren't themselves checked against measurements. In 356 oxide cells both constants were a median 2% above those of a method in VASP, whose static constant erred by about 25% against measured oxides. That one was 1.6 to 1.8 times too high for five of nine films with much La or Zr, and only 0.4 to 0.6 of the four highest measured constants, those of Nb₂O₅, SrTa₂O₆, LaLuO₃ and a bismuth borate.", "electronic_dielectric_constant": 4.52, "static_dielectric_constant": 15.6, "mean_born_charges_e": {"In": 3.32, "O": -2.14, "Sn": 4.08, "Zn": 2.18}}, "notes_on_the_results": {"remarks": ["1 of the 6 melts showed Bragg peaks at first, and ended amorphous only when cooled again, faster."]}, "run_times": ["r²SCAN+rVV10 relaxation, perturbation theory with a field and Allen–Feldman sums in our DFT code (102 atoms): 660 s on 16 vCPUs (AMD EPYC)."]}